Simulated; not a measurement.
{"formula": "YIrAl2", "space_group": "Cmcm", "property": "Mössbauer parameters", "of": {"nucleus": "193Ir"}, "method": {"name": "r²SCAN", "program": "dft", "known_error": "These runs use's own PAW data, which differ from the ground state's."}, "notes": ["Spin–orbit coupling is left out, which can move the gradients at and beside Ir. In our tests it moved some heavy elements' by next to nothing, and Bi's in Bi₂Se₃ by over half."], "values": {"sites": {"Ir": {"isomer_shift_mm_per_s": 1.25, "quadrupole_splitting_mm_per_s": -1.17, "Vzz_1e21_V_per_m2": -7.08, "asymmetry": 0.69, "Vzz_axis": "along a"}}}, "structure": {"cell": {"a": 4.161, "b": 10.281, "c": 7.129}, "sites": [["Y", "4c", 0, 0.0642, 0.25], ["Ir", "4c", 0, 0.7852, 0.25], ["Al", "8f", 0, 0.3411, 0.0559]], "relaxed_in": "r²SCAN", "starting_structure": "a calculated one from the Open Quantum Materials Database"}, "ground_state": {"method": "r²SCAN", "program": "dft", "energy_above_hull_meV_per_atom": 38, "magnetic_order": "none"}, "notes_on_the_results": {"notes": ["The parameters are for atoms at rest. Velocities are for the γ ray of 73 keV. The splitting has the sign of eQVzz, for the ground level's tabulated quadrupole moment Q of +751 mb (Stone, IAEA, INDC(NDS)-0833, 2021).", "By Löwdin's projections in the DFT code, Ir's d orbitals hold 8.21 electrons, and dxy + dx²−y² − (dxz + dyz)/2 − dz² is −0.01, with z along the axis of Vzz. These counts move charge from anions to cations, so they compare only between sites with like neighbours, and to about 0.03 electron. A positive imbalance makes Vzz more positive, but uneven p orbitals, which aren't counted, often outweigh it.", "The isomer shift is against Ir metal, from the density at the nucleus by a straight line that is fitted to the measured shifts of 7 sites. So few sites make the known error itself unsure, and five of them are complex ions, which we calculated in salts of our own choice."]}, "run_times": {"this_property": ["r²SCAN single point with electric field gradients (8 atoms, 2,700 k-points): 66 s on 4 vCPUs (Intel Xeon).", "r²SCAN single point with electric field gradients on a coarser k-mesh as a check (8 atoms, 1,344 k-points): 45 s on 4 vCPUs (Intel Xeon).", "r²SCAN single point (8 atoms, 576 k-points): 17 s on 4 vCPUs (AMD EPYC).", "Together these used 8.5 vCPU-minutes."]}}